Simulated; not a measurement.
{"formula": "Sn2Ta2O7", "space_group": "Fd-3m", "property": "large polarons", "method": {"name": "r²SCAN, by Fröhlich's model and Feynman's solution of it, from the band masses, the Born charges and the vibrations at Γ", "program": "dft", "known_error": "In our tests on six simple semiconductors and halides, the electrons' coupling lay within 20% of the value that follows from measurements in five (listed by Devreese, arXiv:cond-mat/0004497) and was half of it in CuCl (whose measured phonon we took from memory), and holes, edges of d or f bands and compounds of Pb, Bi or Po weren't tested."}, "notes": ["Spin–orbit coupling is left out. Where an edge is made of the levels of Sn or Ta, other than s levels, it can change that carrier's mass severalfold, and the other values change with the mass.", "Masses are in electron masses, at the polar phonons' energy from each band edge, and α is the Fröhlich coupling. The model leaves out short-range forces, which can trap a carrier whatever its α.", "The remaining notes are on the crystal's structure and ground state.", "The gap in r²SCAN is typically 20 to 30% too narrow, by our tests."], "caution": "Some of these results are doubtful; see the notes after them.", "structure": {"origin_choice": 2, "cell": {"a": 10.629}, "sites": [["Sn", "16c", 0, 0, 0], ["Ta", "16d", 0.5, 0.5, 0.5], ["O", "8a", 0.125, 0.125, 0.125], ["O", "48f", 0.4377, 0.125, 0.125]], "relaxed_in": "r²SCAN", "starting_structure": "a calculated one from the Materials Project"}, "values": {"electron_frohlich_coupling": null, "electron_polaron_binding_meV": null, "electron_polaron_mass_m_e": null, "hole_frohlich_coupling": null, "hole_polaron_binding_meV": null, "hole_polaron_mass_m_e": null, "mean_longitudinal_polar_phonon_meV": null}, "ground_state": {"method": "r²SCAN", "program": "dft", "energy_above_hull_meV_per_atom": 137, "magnetic_order": "none"}, "notes_on_the_results": {"notes": ["A vibration at Γ is imaginary, at 268i cm⁻¹, so the crystal would distort. That vibration's kinetic energy is 90% O and 10% Sn.", "ε∞ is 7.07. What follows is for the undistorted crystal, and leaves out any vibration that stays imaginary with the long wave's own field. By the others, 1/ε∞ − 1/ε₀, as a mean over directions, is 0.148, which is over 1/ε∞, as it can be only in an unstable crystal. The longitudinal polar modes that screen most lie between 27 and 81 meV. One mean stands for them only roughly. Of all this, only ε∞ counts as a value.", "Electrons, at Γ: the conductivity mass is 1.1, and α uses ⟨√m⟩² = 1.1, over 2 bands. Summed over the polar modes, α is 2.77, and with a mean phonon of 51 meV the length √(ħ/2mω) is 8.2 Å. The polaron is bound by 146 meV, and its mass is 2.0. The bands' mixing, which is left out, would make the polaron heavier. None of these numbers for the electrons counts as a value, since the crystal would distort.", "Holes, at L: the conductivity mass is 2.5, and α uses ⟨√m⟩² = 2.6, over 2 bands. Summed over the polar modes, α is 4.25, and with a mean phonon of 51 meV the length √(ħ/2mω) is 5.4 Å. The polaron is bound by 230 meV, and its mass is 7.4. The bands' mixing, which is left out, would make the polaron heavier. So heavy a carrier, with so short a length, may really be a small polaron, which this model doesn't describe. None of these numbers for the holes counts as a value, since the crystal would distort, and since in r²SCAN another valley at X, or a flat stretch of the band, lies within 0.05 eV of their edge, and the model leaves that out."]}, "run_times": {"this_property": ["r²SCAN DFPT Γ-point phonons, permittivity and Born charges with their ground state (22 atoms, 4×4×4 k-mesh, further k-points of its own for the field's response): 57 s on 16 vCPUs (AMD EPYC).", "r²SCAN single point with band energies, 2 runs (22 atoms, 3×3×3 k-mesh): 8 s (bands at 35 k-points) and 10 s (bands at 49 k-points) on 16 vCPUs (AMD EPYC).", "r²SCAN single point with band energies, 4 runs (22 atoms, 3×3×3 k-mesh): from 8 s to 9 s (both of those: bands at 6 k-points) on 4 vCPUs (AMD EPYC), summing to 33 s.", "Together these used 22 vCPU-minutes."]}}